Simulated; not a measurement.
{"formula": "CaRuB", "space_group": "P-6m2", "property": "Bader charges", "method": {"name": "r²SCAN, with Bader's analysis of the density", "program": "our DFT code", "known_error": "In our tests on over 100 crystals, our DFT code's and VASP's mean charges of an element differed by 0.01 e in the median, and by about 0.3 e at most, in perchlorates, where our DFT code's match a calculation with all the electrons."}, "notes": ["A Bader charge is not an oxidation state: in a salt it's usually smaller, and in an alloy it also counts how the atoms share the space.", "Our own script averages the atoms' charges, and gives any maximum of the density on a bond between two like atoms of a non-metal or metalloid to those atoms.", "Electrons between the atoms, as in an electride, count as an atom's unless the density has a maximum there."], "caution": "The crystal's structure or ground state is in some doubt; see the notes after the results.", "structure": {"cell": {"a": 3.576, "c": 4.448}, "sites": [["Ca", "1a", 0, 0, 0], ["Ru", "1d", "1/3", "2/3", 0.5], ["B", "1f", "2/3", "1/3", 0.5]], "relaxed_in": "r²SCAN", "starting_structure": "a calculated one from the Alexandria database"}, "values": {"mean_charges_e": {"Ca": 1.36, "Ru": -0.92, "B": -0.43}, "mean_basin_volumes_Å3": {"Ca": 13.3, "Ru": 23.3, "B": 12.7}}, "ground_state": {"method": "r²SCAN", "program": "our DFT code", "energy_above_hull_meV_per_atom": 82, "magnetic_order": "none"}, "notes_on_the_results": {"notes": ["The remaining notes are on the crystal's structure and ground state.", "The crystal lies 82 meV per atom above another structure of this formula, one from Alexandria in space group P4/nmm."]}, "run_times": {"this_property": ["Our DFT code, r²SCAN single point with Bader charges (3 atoms, 5,415 k-points): 20 s on 4 vCPUs (Intel Xeon)."]}}